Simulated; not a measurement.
{"formula": "SbTeAt", "space_group": "P3m1", "property": "spin–orbit splittings at the band edges", "method": {"name": "r²SCAN with spin–orbit coupling", "program": "dft", "known_error": "In our tests on 11 semiconductors with no atom heavier than tellurium, r²SCAN's split-off energies were typically 5% under the measured ones (in Carrier and Wei, arXiv:cond-mat/0403409), while its gaps are usually too narrow, and its spin splittings have had only one test against measurement (Sakano et al., arXiv:1205.3005)."}, "notes": ["The bands, and so the gap, were made self-consistent with spin–orbit coupling, with no atom moved.", "The remaining notes are on the crystal's structure and ground state.", "Nearly all the compounds of At from which the hull is built are copies of like elements' compounds, so a missing competing phase is likelier than usual.", "Spin–orbit coupling, left out unless a result names it, is strong in At. In our r²SCAN tests it raised four astatides' formation energies by 0.2 eV per At atom, lowered KAtF₄'s by as much, and narrowed the astatides' gaps by up to 0.9 eV.", "The ground state's two gaps alone don't show whether spin–orbit coupling has inverted the bands.", "Without spin–orbit coupling, a narrow gap in r²SCAN+rVV10 of a compound of Sb, Te, Hg or Tl can be too wide as well as too narrow.", "With spin–orbit coupling a gap in r²SCAN+rVV10 is usually too narrow, unless the bands are inverted, so it needn't be nearer the real one than the gap without."], "caution": "Some of these results are doubtful; see the notes after them.", "values": {"r²SCAN_gap_without_the_coupling_eV": 0.86, "r²SCAN_gap_with_the_coupling_eV": 0.24, "valence_spin_splitting_meV": 200, "conduction_spin_splitting_meV": 400, "conduction_spin_splitting_coefficient_α_eV_Å": 4.1}, "structure": {"cell": {"a": 4.299, "c": 7.007}, "sites": [["Sb", "1a", 0, 0, 0], ["Te", "1b", "1/3", "2/3", 0.2365], ["At", "1c", "2/3", "1/3", 0.6934]], "relaxed_in": "r²SCAN+rVV10", "starting_structure": "a guess, made by putting other elements into another crystal's structure, with its cell estimated from like compounds, by learned potentials and a fit to DFT's volumes"}, "ground_state": {"method": "r²SCAN+rVV10", "program": "dft", "energy_above_hull_meV_per_atom": 0, "magnetic_order": "none"}, "notes_on_the_results": {"notes": ["In so narrow a gap the coupling may have inverted the bands, which this calculation doesn't check.", "Without the coupling, neither edge is a threefold level that lies clear of the other bands, so no split-off energy is given.", "Spins at the valence edge: the band's two branches lie 203 meV apart. The edge lies 0.069 Å⁻¹ from A, where time reversal makes them meet, and 156 meV higher than the band there. The mean of the two branches is higher at the edge too, and without the coupling the edge already lies 0.09 Å⁻¹ from A. So it has been moved by something besides the splitting, and no linear coefficient describes it. Close to A the band's branches part by 2αk, with α of 2.20 eV Å across [0 0 1] and next to nothing along it, which doesn't count as the edge's.", "Spins at the conduction edge: the band's two branches lie 402 meV apart. The edge lies 0.057 Å⁻¹ from A, where time reversal makes them meet, and 149 meV lower than the band there. Near A they part by 2αk, with a linear coefficient α of 4.12 eV Å across [0 0 1] and next to nothing along it. The spins circle round the point at right angles to k, in Rashba's pattern. Their component along any one axis makes up at most 50% of their squared length, with each direction of k weighted by its splitting squared. Rashba's pattern makes up 100% of the spins' squared length, with the same weights."]}, "run_times": {"this_property": ["r²SCAN single point, 2 runs (3 atoms): 8 s (108 k-points) and 20 s (450 k-points) on 4 vCPUs (Intel Xeon).", "r²SCAN single point with band energies, 4 runs (3 atoms, 243 k-points): from 12 s (bands at 21 k-points) to 36 s (bands at 141 k-points) on 4 vCPUs (Intel Xeon), summing to 77 s.", "r²SCAN+SOC single point with band energies (3 atoms, 196 k-points, with a search for the band edges over many further k-points): 67 s on 16 vCPUs (Intel Xeon).", "Together these used 25 vCPU-minutes."]}}